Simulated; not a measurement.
{"formula": "Mg6MnPt5", "space_group": "Immm", "property": "magnetic ground state among collinear orders", "method": {"name": "r²SCAN", "program": "dft", "known_error": "On metals of V to Ni other than oxides and halides in our tests, it told rightly whether a magnet has a net moment or is an antiferromagnet in 82 of 96, made strong magnets' net moments 14% too large on average, and gave moments to 13 of 22 that have no magnetic order. Its competing phases and elements may have used any of our builds. Put on one zero, their energies agreed within 0.13 meV per atom in nine of ten, but about one magnetic run in fifty ended in another state."}, "notes": ["The moments are spins alone, and a site's is that within a sphere whose radius is about 0.4 of its atom's shortest bond.", "A label such as Pt3 counts that element's sites, in the structure's order.", "The values with spin–orbit coupling rest on a further run, with no atom moved and the spins started along c. All the others leave it out.", "Moments that are too large can reverse the polarisation's sign, as they do in iron.", "In our tests r²SCAN made most magnetic metals' net moments too large, a few by over half. A weak moment can be several times too large, and even a large one may not be real."], "caution": "Some of these results are doubtful; see the notes after them.", "values": {"magnetic_order": "ferromagnetic", "kind_of_order_is_decided_in_this_method": true, "net_moment_μB_per_formula_unit": 3.85, "magnetisation_T": 0.24, "site_moments_μB": {"Mn": 4.05, "Pt3": -0.05}, "spin_polarisation_at_fermi_level_percent": -17, "with_spin_orbit": {"sizes_of_spin_moments_μB": {"Mn": 4.03}, "net_spin_moment_μB_per_formula_unit": 3.73}, "without_it_on_the_same_k_points": {"sizes_of_spin_moments_μB": {"Mn": 4.04}, "net_spin_moment_μB_per_formula_unit": 3.72}, "list_of_orders": [{"order": "parallel spins", "energy_meV_per_magnetic_atom": 0}, {"order": "spins opposed in none of the Mn–Mn pairs at 4.20 Å, none at 7.15 Å and all at 7.54 Å", "energy_meV_per_magnetic_atom": 4.3}, {"order": "spins opposed in none of the Mn–Mn pairs at 4.20 Å, half at 7.15 Å and 1/4 at 7.54 Å", "energy_meV_per_magnetic_atom": 30}, {"order": "spins opposed in none of the Mn–Mn pairs at 4.20 Å, all at 7.15 Å and half at 7.54 Å", "energy_meV_per_magnetic_atom": 64}, {"order": "spins opposed in all of the Mn–Mn pairs at 4.20 Å, none at 7.15 Å and half at 7.54 Å", "energy_meV_per_magnetic_atom": 82}]}, "structure": {"cell": {"a": 4.203, "b": 7.172, "c": 12.577}, "sites": [["Mg", "4g", 0, 0.2712, 0], ["Mg", "8l", 0, 0.2375, 0.329], ["Mn", "2b", 0, 0.5, 0.5], ["Pt", "2c", 0.5, 0.5, 0], ["Pt", "4i", 0, 0, 0.1526], ["Pt", "4j", 0.5, 0, 0.3258]], "relaxed_in": "r²SCAN", "starting_structure": "a calculated one from the Alexandria database"}, "ground_state": {"method": "r²SCAN", "program": "dft", "energy_above_hull_meV_per_atom": 33}, "notes_on_the_results": {"notes": ["By their coarse meshes of k-points, the list's energies can be several meV off.", "The polarisation is averaged over about 0.1 eV, and is negative since it favours the minority spin.", "This is the lowest state found from six collinear starts. The list's distances and energies, per Mn, are from rougher runs with fewer k-points, on the structure relaxed from parallel spins. With the two compared states relaxed and with the full k-points, the best other state lies 4.4 meV per Mn higher. The list leaves out further states, from +136 up."]}}